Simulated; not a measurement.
{"material": "amorphous SiO₂/largely crystalline HfO₂ with an oxide layer of 50% Ce and 50% In", "family": "dipole layers between amorphous silica and largely crystalline hafnia", "design": {"dopant": "Ce", "codopant": "In", "share": 50}, "added_cations_1e14_per_cm2": {"Ce": 3.63, "In": 3.63}, "method": "Learned potentials made this structure. NEP89 quenched the two films, and PET-MAD relaxed them, and then, with every mass set to 25 u, melted the middle of the stack at 5000 K, held it at 3200 K for 4.5 ps, cooled it to 1400 K in 9 ps and then to 100 K, and relaxed it. r²SCAN at 500 eV (PAW, Γ point, dipole correction) then relaxed it for up to 12 steps, towards 0.12 eV/Å. Atoms tagged 0 stayed where the potentials put them, and those tagged 2 moved as one body. The undoped stacks' and crystalline oxides' values were calculated beforehand in the DFT code, with the same PAW files. A threshold shift is the vacuum step of a blank, which is the same stack with a layer of HfO₂, less this stack's.", "check_against_measurements": "This method missed its check: for six elements, differences between mean shifts were 0.32 V off, where 0.25 was allowed and predicting no change gives 0.44. That supports a large change's direction, and not its size. The other quantities are unchecked. No measured shift was compared for Ce. No measured shift was compared for In.", "limits": "There is no silicon channel, gate metal or fixed charge, and the layer was put at the interface by hand. The potentials have no explicit long-range electrostatics. PET-MAD's energies favour large dipoles more than r²SCAN's do, so it probably exaggerates differences between layers. The slab's free faces can set its gap. The melt's height is fixed by an assumed volume for each oxide, which the added thickness mostly repeats.", "note": "This is one small glass. Its step scatters from glass to glass by 0.6 to 1.2 V, depending on the layer, so only the mean of many is a prediction. A state's shares are as the DFT code divides it among the atoms, and another division would give other shares.", "zero_of_the_shifts": "The blank only adds HfO₂ to HfO₂, which should shift nothing, yet its vacuum step lies 0.26 ± 0.05 V from that of the stack with no layer, for an unknown cause. So the zero of these shifts is unsure by about that much, and those from the blank were mostly more negative than the measured ones.", "threshold_shift_of_all_cells_V": {"mean": -0.339, "standard_error": 0.061, "cells": 121, "mean_from_the_stack_with_no_layer": -0.083}, "r2SCAN": {"vacuum_step_hafnia_less_silica_eV": -0.713, "slab_gap_eV": 1.11, "highest_filled_state_shares": {"Si": 0.0, "O": 0.95, "Hf": 0.05, "Ce": 0.0, "In": 0.0}, "lowest_empty_state_shares": {"Si": 0.0, "O": 0.04, "Hf": 0.0, "Ce": 0.96, "In": 0.0}, "threshold_shift_V": -1.429, "largest_force_left_eV_per_angstrom": 0.098, "dopants": {"Ce": {"effective_coordination_number": 5.2, "oxygen_bond_angstrom": 2.264, "share_of_its_oxygens_on_Si": 0.24, "share_of_its_oxygens_on_Hf": 0.67}, "In": {"effective_coordination_number": 4.99, "oxygen_bond_angstrom": 2.141, "share_of_its_oxygens_on_Si": 0.44, "share_of_its_oxygens_on_Hf": 0.61}}, "Si_O_Si_bridges": 39, "oxygens_on_one_Si": 18, "O_O_bonds": 0}, "structure_from_the_learned_potentials": {"cell_angstrom": [10.5, 10.5, 29.0], "elements": "Si Si O O O Si O Si Si O O Si O O Si O O O O O O Si O O Si Si Si Si O O O Si O O O O Si O Si O O O O O Si O O O Si O O Si O Si O O Si O O O Si O Si O O O O O Si O Si O Hf O Hf O O O O O O O O O Hf Hf Hf Hf O O O O O O O Hf Hf Hf O O O O O Hf Hf O O O O Hf O Hf O O O Hf O Hf Hf O Hf O O Hf O O O O Hf Hf Hf O Hf O O O O O Hf O Hf O O O Ce In O In O Ce O O O O O O Ce O Ce O In O O O In O", "tags": "1101001110111000010010110100001001100010000000110111110001011111001110111111111111212121212221121122212222212222121221221212122121211121211112221111111111111111111111", "positions_angstrom": [[1.176, 4.974, 10.807], [5.604, 7.424, 9.314], [6.332, 1.3, 5.034], [0.236, 2.114, 11.419], [5.314, 8.679, 8.241], [4.929, 1.329, 5.887], [5.847, 1.289, 12.906], [8.566, 4.24, 10.352], [5.779, 5.221, 18.621], [9.841, 3.925, 6.761], [7.723, 5.492, 10.948], [6.076, 10.2, 12.488], [2.073, 3.604, 10.782], [1.359, 10.039, 5.28], [8.41, 9.022, 7.228], [3.289, 8.158, 5.46], [5.456, 6.79, 6.257], [1.396, 5.921, 12.09], [3.045, 9.826, 7.473], [9.927, 9.384, 6.799], [1.939, 0.955, 9.8], [8.284, 3.799, 7.222], [2.919, 0.821, 12.165], [9.037, 1.295, 13.219], [10.483, 0.13, 5.925], [4.846, 6.027, 14.711], [7.74, 1.018, 5.808], [6.879, 6.454, 6.951], [4.402, 2.863, 5.967], [0.426, 1.409, 6.795], [0.834, 6.804, 16.234], [3.821, 6.833, 6.24], [3.861, 0.31, 5.197], [0.56, 8.804, 18.11], [8.299, 2.86, 11.164], [8.003, 7.577, 6.623], [0.567, 2.962, 7.187], [3.082, 6.84, 7.718], [9.242, 1.61, 11.689], [7.867, 2.301, 6.794], [8.279, 9.181, 8.82], [9.19, 0.723, 5.054], [6.716, 6.516, 8.571], [3.444, 5.372, 5.613], [4.472, 10.071, 8.246], [1.948, 3.514, 6.612], [8.991, 4.841, 15.466], [4.223, 10.422, 9.809], [2.856, 9.693, 5.843], [10.096, 4.75, 10.561], [4.704, 9.345, 12.717], [3.259, 5.752, 8.842], [6.168, 7.647, 10.809], [5.634, 1.839, 14.43], [8.104, 3.951, 8.814], [0.556, 2.949, 8.805], [3.469, 4.04, 6.563], [3.654, 5.566, 15.711], [7.447, 10.14, 6.59], [9.191, 0.293, 10.703], [7.525, 6.999, 11.497], [8.88, 7.673, 15.283], [1.223, 2.34, 10.178], [6.38, 5.7, 15.179], [3.98, 4.497, 8.068], [5.157, 0.792, 7.421], [1.82, 5.728, 9.519], [7.16, 9.618, 13.59], [2.877, 0.015, 10.767], [7.414, 4.981, 6.526], [8.216, 9.558, 10.409], [2.422, 8.964, 11.041], [7.831, 6.93, 19.62], [4.894, 3.249, 14.679], [7.366, 10.074, 19.915], [7.103, 2.095, 15.183], [9.513, 7.762, 20.377], [2.579, 2.972, 20.204], [9.376, 2.799, 20.267], [8.399, 3.523, 17.564], [7.121, 4.967, 19.569], [7.184, 9.522, 16.185], [2.442, 9.588, 23.958], [2.566, 8.115, 20.309], [2.44, 2.904, 22.432], [3.972, 1.331, 19.745], [5.939, 8.153, 22.438], [0.853, 7.42, 19.531], [4.19, 6.75, 21.952], [2.125, 0.422, 19.535], [9.441, 9.584, 23.963], [7.69, 9.272, 22.145], [2.439, 1.528, 23.905], [0.798, 5.404, 19.287], [9.301, 0.017, 20.102], [4.192, 0.239, 23.53], [6.972, 7.935, 14.762], [2.6, 4.622, 19.038], [2.44, 6.778, 23.908], [0.69, 9.271, 22.142], [0.693, 6.75, 21.951], [7.187, 1.035, 18.527], [0.69, 4.021, 22.14], [5.94, 2.905, 22.432], [7.691, 0.237, 23.531], [2.438, 4.336, 23.959], [7.688, 6.752, 21.952], [9.16, 6.561, 18.038], [4.189, 1.5, 21.948], [7.691, 5.488, 23.531], [0.693, 1.5, 21.947], [9.44, 2.904, 22.432], [7.902, 8.77, 18.548], [5.942, 4.333, 23.961], [6.226, 8.106, 20.349], [4.19, 5.488, 23.533], [7.692, 1.5, 21.948], [9.32, 8.539, 17.057], [0.691, 5.487, 23.53], [9.441, 6.775, 23.905], [2.836, 7.553, 16.208], [4.191, 4.022, 22.144], [9.932, 10.266, 16.155], [9.44, 8.154, 22.436], [4.49, 5.846, 13.152], [4.193, 9.274, 22.141], [9.44, 1.524, 23.901], [4.12, 8.818, 17.471], [2.441, 8.154, 22.435], [0.277, 1.238, 19.904], [0.691, 0.239, 23.528], [4.862, 7.656, 15.071], [4.345, 7.927, 19.217], [0.337, 1.828, 17.996], [5.94, 9.582, 23.966], [4.433, 5.297, 19.486], [9.441, 4.334, 23.959], [3.973, 1.378, 17.764], [7.588, 2.862, 19.335], [5.771, 2.589, 20.236], [7.229, 4.004, 15.961], [5.941, 1.522, 23.9], [7.691, 4.022, 22.142], [5.938, 6.773, 23.907], [1.649, 0.473, 17.069], [5.511, 10.482, 17.196], [8.646, 8.136, 11.118], [3.152, 0.115, 14.033], [2.071, 3.936, 17.323], [10.314, 4.726, 17.156], [4.309, 6.512, 9.838], [4.927, 0.581, 15.183], [6.79, 10.115, 11.024], [5.151, 10.125, 19.516], [2.392, 9.465, 15.609], [2.204, 1.633, 15.249], [3.337, 7.409, 12.205], [5.854, 4.086, 17.489], [0.282, 6.28, 14.184], [2.775, 6.793, 18.181], [2.877, 3.58, 15.387], [6.005, 6.774, 18.204], [1.065, 4.544, 14.788], [7.368, 6.96, 13.07], [8.444, 0.379, 14.896], [2.204, 7.442, 14.06]]}, "structure_after_r2SCAN": {"cell_angstrom": [10.5, 10.5, 29.0], "elements": "Si Si O O O Si O Si Si O O Si O O Si O O O O O O Si O O Si Si Si Si O O O Si O O O O Si O Si O O O O O Si O O O Si O O Si O Si O O Si O O O Si O Si O O O O O Si O Si O Hf O Hf O O O O O O O O O Hf Hf Hf Hf O O O O O O O Hf Hf Hf O O O O O Hf Hf O O O O Hf O Hf O O O Hf O Hf Hf O Hf O O Hf O O O O Hf Hf Hf O Hf O O O O O Hf O Hf O O O Ce In O In O Ce O O O O O O Ce O Ce O In O O O In O", "tags": "1101001110111000010010110100001001100010000000110111110001011111001110111111111111212121212221121122212222212222121221221212122121211121211112221111111111111111111111", "positions_angstrom": [[1.237, 4.971, 10.786], [5.628, 7.437, 9.312], [6.332, 1.3, 5.034], [0.315, 2.146, 11.399], [5.314, 8.679, 8.241], [4.929, 1.329, 5.887], [6.037, 1.287, 12.892], [8.614, 4.238, 10.339], [6.072, 5.243, 18.546], [9.841, 3.925, 6.761], [7.772, 5.495, 10.919], [6.24, 10.196, 12.498], [2.147, 3.607, 10.728], [1.359, 10.039, 5.28], [8.41, 9.022, 7.228], [3.289, 8.158, 5.46], [5.456, 6.79, 6.257], [1.548, 5.901, 12.061], [3.045, 9.826, 7.473], [9.927, 9.384, 6.799], [1.988, 0.943, 9.808], [8.284, 3.799, 7.222], [3.039, 0.835, 12.168], [9.155, 1.275, 13.176], [10.483, 0.13, 5.925], [5.1, 6.011, 14.647], [7.74, 1.018, 5.808], [6.879, 6.454, 6.951], [4.402, 2.863, 5.967], [0.426, 1.409, 6.795], [1.126, 6.689, 16.198], [3.821, 6.833, 6.24], [3.861, 0.31, 5.197], [0.863, 8.77, 18.014], [8.371, 2.852, 11.148], [8.003, 7.577, 6.623], [0.567, 2.962, 7.187], [3.082, 6.84, 7.718], [9.332, 1.61, 11.65], [7.867, 2.301, 6.794], [8.279, 9.181, 8.82], [9.19, 0.723, 5.054], [6.716, 6.516, 8.571], [3.444, 5.372, 5.613], [4.472, 10.071, 8.246], [1.948, 3.514, 6.612], [9.258, 4.83, 15.407], [4.27, 10.426, 9.805], [2.856, 9.693, 5.843], [10.148, 4.759, 10.575], [4.85, 9.364, 12.718], [3.277, 5.757, 8.838], [6.204, 7.644, 10.809], [5.876, 1.828, 14.422], [8.104, 3.951, 8.814], [0.556, 2.949, 8.805], [3.469, 4.04, 6.563], [3.914, 5.553, 15.652], [7.447, 10.14, 6.59], [9.296, 0.29, 10.665], [7.594, 7.003, 11.457], [9.158, 7.652, 15.216], [1.286, 2.342, 10.149], [6.632, 5.694, 15.133], [3.98, 4.497, 8.068], [5.157, 0.792, 7.421], [1.83, 5.736, 9.488], [7.34, 9.597, 13.567], [2.947, 0.026, 10.785], [7.414, 4.981, 6.526], [8.304, 9.563, 10.391], [2.524, 8.968, 11.091], [8.128, 6.946, 19.567], [5.169, 3.25, 14.666], [7.697, 10.105, 19.861], [7.352, 2.064, 15.167], [9.816, 7.787, 20.293], [2.864, 2.984, 20.132], [9.693, 2.853, 20.182], [8.67, 3.513, 17.493], [7.43, 4.981, 19.472], [7.448, 9.493, 16.15], [2.752, 9.612, 23.88], [2.861, 8.154, 20.232], [2.75, 2.928, 22.354], [4.271, 1.366, 19.678], [6.249, 8.177, 22.36], [1.157, 7.427, 19.472], [4.5, 6.774, 21.874], [2.413, 0.45, 19.422], [9.751, 9.608, 23.885], [8.0, 9.296, 22.067], [2.749, 1.552, 23.827], [1.089, 5.414, 19.208], [9.635, 0.055, 20.025], [4.502, 0.263, 23.452], [7.223, 7.911, 14.76], [2.9, 4.653, 18.971], [2.75, 6.803, 23.83], [1.0, 9.296, 22.064], [1.003, 6.775, 21.873], [7.49, 1.048, 18.472], [1.0, 4.046, 22.062], [6.25, 2.929, 22.354], [8.001, 0.262, 23.453], [2.748, 4.361, 23.881], [7.999, 6.776, 21.874], [9.44, 6.546, 17.963], [4.499, 1.525, 21.87], [8.001, 5.512, 23.453], [1.003, 1.524, 21.869], [9.75, 2.928, 22.354], [8.214, 8.79, 18.499], [6.252, 4.357, 23.883], [6.531, 8.133, 20.279], [4.5, 5.512, 23.455], [8.002, 1.524, 21.87], [9.602, 8.53, 17.0], [1.001, 5.512, 23.452], [9.751, 6.799, 23.827], [3.116, 7.533, 16.178], [4.501, 4.046, 22.066], [10.204, 10.249, 16.093], [9.75, 8.178, 22.358], [4.719, 5.835, 13.091], [4.504, 9.298, 22.063], [9.75, 1.548, 23.823], [4.385, 8.832, 17.421], [2.752, 8.179, 22.357], [0.591, 1.301, 19.832], [1.001, 0.263, 23.45], [5.098, 7.64, 15.009], [4.652, 7.974, 19.181], [0.623, 1.856, 17.907], [6.25, 9.606, 23.888], [4.745, 5.277, 19.431], [9.751, 4.359, 23.881], [4.277, 1.433, 17.704], [7.888, 2.881, 19.285], [6.073, 2.608, 20.158], [7.491, 3.988, 15.889], [6.252, 1.546, 23.822], [8.001, 4.046, 22.064], [6.248, 6.798, 23.829], [1.95, 0.48, 17.019], [5.787, 10.492, 17.168], [8.722, 8.126, 11.066], [3.398, 0.092, 14.011], [2.36, 3.92, 17.292], [10.581, 4.684, 17.129], [4.333, 6.518, 9.83], [5.174, 0.568, 15.169], [6.89, 10.114, 11.011], [5.439, 10.138, 19.448], [2.616, 9.418, 15.552], [2.486, 1.624, 15.212], [3.539, 7.41, 12.18], [6.135, 4.115, 17.406], [0.524, 6.215, 14.16], [3.083, 6.782, 18.143], [3.14, 3.57, 15.353], [6.285, 6.801, 18.14], [1.295, 4.447, 14.762], [7.494, 6.971, 13.033], [8.674, 0.343, 14.872], [2.44, 7.396, 14.021]]}, "run_times": ["melt and quench of 2 cells with the learned potential PET-MAD, 64 runs (166 atoms): 2,064 to 6,425 s each on 4 vCPUs (AMD EPYC, Intel Xeon).", "r²SCAN relaxation, 127 runs (166 atoms): 439 to 4,465 s each on 16 vCPUs (AMD EPYC, Intel Xeon).", "HSE06 single point, 4 runs (166 atoms): 802 to 1,595 s each on 16 vCPUs (AMD EPYC, Intel Xeon).", "r²SCAN relaxation, with no result as it passed its time limit: 21,604 s on 16 vCPUs (AMD EPYC)."]}